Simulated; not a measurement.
{"formula": "SnB5O7F3", "space_group": "Cmc2_1", "property": "electronic permittivity and Born charges", "method": {"name": "HSE06 perturbation theory, with the ions held, on the structure from r²SCAN", "program": "dft", "known_error": "In our tests of HSE06 on 19 crystals without moments, the electronic permittivity was typically 2% from the measured one, and at worst 35% too low."}, "notes": ["The indices and the reflectance, at normal incidence, hold well below the gap and above the vibrations, and the polarisability is by Clausius and Mossotti's relation. A single permittivity is a mean over directions, and the single index and the reflectance follow from the mean electronic permittivity. The principal indices are listed lowest first, and the birefringence is their spread.", "Tensors have x along a and y in the plane of a and b, and a Born tensor is that of the atom at its site's listed position, with a row for each direction of the field. An element's sites are numbered in the structure's order.", "The structure's stability wasn't tested in HSE06.", "The values leave out spin–orbit coupling.", "The remaining notes are on the crystal's structure and ground state.", "The gap in r²SCAN is typically 20 to 30% too narrow, by our tests.", "With spin–orbit coupling a gap in r²SCAN is usually too narrow, so it needn't be nearer the real one than the gap without."], "values": {"electronic_permittivity": 2.67, "refractive_index": 1.64, "principal_refractive_indices": [1.55, 1.663, 1.689], "birefringence": 0.139, "reflectance_below_the_gap": 0.058, "electronic_polarisability_Å3_per_formula_unit": 15.0, "electronic_permittivity_tensor": [[2.85, 0, 0], [0, 2.4, 0], [0, 0, 2.76]], "born_charges_e": [{"site": "Sn", "mean": 3.5, "tensor": [[3.93, 0, 0], [0, 2.92, 0.03], [0, -0.06, 3.64]]}, {"site": "B1", "mean": 2.49, "tensor": [[2.36, 0, 0], [0, 2.5, -0.52], [0, 0.1, 2.62]]}, {"site": "B2", "mean": 2.68, "tensor": [[2.61, -0.21, 0.02], [-0.04, 2.52, 0.18], [0.02, -0.24, 2.89]]}, {"site": "B3", "mean": 2.17, "tensor": [[2.99, 0.48, -0.11], [0.15, 1.27, 0.57], [0.03, 0.91, 2.26]]}, {"site": "O1", "mean": -1.75, "tensor": [[-2.32, 0, 0], [0, -1.41, -0.51], [0, -0.54, -1.53]]}, {"site": "O2", "mean": -1.74, "tensor": [[-2.52, -0.31, -0.26], [-0.3, -0.82, 0.09], [-0.29, -0.11, -1.88]]}, {"site": "O3", "mean": -1.72, "tensor": [[-1.86, 0.13, -0.34], [0.13, -0.91, 0.46], [-0.26, 0.65, -2.4]]}, {"site": "O4", "mean": -1.77, "tensor": [[-2.22, 0.17, 0.26], [0.25, -0.98, -0.52], [0.26, -0.63, -2.11]]}, {"site": "F1", "mean": -1.23, "tensor": [[-0.53, 0, 0], [0, -2.36, 0.71], [0, 0.57, -0.82]]}, {"site": "F2", "mean": -1.11, "tensor": [[-0.71, -0.32, -0.07], [-0.17, -1.91, 0.07], [-0.07, -0.04, -0.71]]}]}, "structure": {"cell": {"a": 9.973, "b": 8.668, "c": 8.098}, "sites": [["Sn", "4a", 0, 0.2233, 0], ["B", "4a", 0, 0.1804, 0.3765], ["B", "8b", 0.136, 0.359, 0.5698], ["B", "8b", 0.2347, 0.2423, 0.312], ["O", "4a", 0, 0.3157, 0.4905], ["O", "8b", 0.1146, 0.1769, 0.2684], ["O", "8b", 0.1515, 0.2759, 0.7227], ["O", "8b", 0.2436, 0.3249, 0.4549], ["F", "4a", 0, 0.0459, 0.4816], ["F", "8b", 0.134, 0.4811, 0.099]], "relaxed_in": "r²SCAN", "starting_structure": "a guess, made by putting other elements into another crystal's structure, and relaxing or resizing it with learned potentials"}, "ground_state": {"method": "r²SCAN", "program": "dft", "energy_above_hull_meV_per_atom": 0, "magnetic_order": "none"}, "run_times": {"this_property": ["HSE06 single point (32 atoms, 8 k-points): 23 s on 16 vCPUs (Intel Xeon).", "HSE06 DFPT permittivity and Born charges with their ground state (32 atoms, 8 k-points, further k-points of its own for the field's response): 2.2 min on 16 vCPUs (Intel Xeon).", "Together these used 41 vCPU-minutes."]}}